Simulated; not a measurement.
{"formula": "CsAgAl2Cl8", "space_group": "P-3", "property": "spin–orbit splittings at the band edges", "method": {"name": "r²SCAN with spin–orbit coupling", "program": "dft", "known_error": "In our tests on 11 semiconductors with no atom heavier than tellurium, r²SCAN's split-off energies were typically 5% under the measured ones (in Carrier and Wei, arXiv:cond-mat/0403409), while its gaps are usually too narrow, and its spin splittings have had only one test against measurement (Sakano et al., arXiv:1205.3005)."}, "notes": ["The bands, and so the gap, were made self-consistent with spin–orbit coupling, with no atom moved.", "The crystal has an inversion, which with time reversal keeps every level twofold, so no band's spins are split.", "The remaining notes are on the crystal's structure and ground state.", "r²SCAN+rVV10 puts Cu's and Ag's filled d levels too high, so such a compound's gap is typically 1 to 2 eV too narrow, and can close."], "values": {"r²SCAN_gap_without_the_coupling_eV": 4.41, "r²SCAN_gap_with_the_coupling_eV": 4.38, "valence_top_at": "M", "conduction_bottom_at": "Γ", "valence_spin_splitting_meV": 0, "valence_spin_splitting_coefficient_α_eV_Å": 0, "conduction_spin_splitting_meV": 0, "conduction_spin_splitting_coefficient_α_eV_Å": 0}, "structure": {"cell": {"a": 6.364, "c": 9.22}, "sites": [["Cs", "1a", 0, 0, 0], ["Ag", "1b", 0, 0, 0.5], ["Al", "2d", "1/3", "2/3", 0.2525], ["Cl", "2d", "1/3", "2/3", 0.0197], ["Cl", "6g", 0.0074, 0.3492, 0.3234]], "relaxed_in": "r²SCAN+rVV10", "starting_structure": "a calculated one from the Alexandria database"}, "ground_state": {"method": "r²SCAN+rVV10", "program": "dft", "energy_above_hull_meV_per_atom": 0, "magnetic_order": "none"}, "notes_on_the_results": {"notes": ["Without the coupling, neither edge is a threefold level that lies clear of the other bands, so no split-off energy is given."]}, "run_times": {"this_property": ["r²SCAN single point, 2 runs (12 atoms): 7 s (24 k-points) and 15 s (150 k-points) on 4 vCPUs (Intel Xeon).", "r²SCAN single point with band energies, 2 runs (12 atoms, 24 k-points): 8 s (bands at 10 k-points) and 15 s (bands at 39 k-points) on 4 vCPUs (Intel Xeon).", "r²SCAN+SOC single point with band energies (12 atoms, 24 k-points, with a search for the band edges over many further k-points): 11 s on 16 vCPUs (AMD EPYC).", "Together these used 5.9 vCPU-minutes."]}}